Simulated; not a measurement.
{"formula": "BaLaAuSeS2", "space_group": "Cmcm", "property": "Seebeck coefficient against doping and temperature", "of": {"carriers": "electrons"}, "method": {"name": "Boltzmann equation at a constant relaxation time, on HSE06's bands with spin–orbit coupling, as our own script fitted them to its levels and r²SCAN's", "program": "The DFT code and BoltzTraP2 26.3.1", "known_error": "In our only tests with gaps over 1 eV in r²SCAN, on three oxides and TiCoSb, whose gaps reach 2.2 eV, it fell short of all 14 measured coefficients, typically by a third. Our checks add no k-points between the lines that a note describes, so a value can occasionally be off by several times what they show, above all where many bands cross near an edge, as in a supercell."}, "notes": ["Each mass is that of one parabolic band with as many electrons and the same conductivity or Seebeck coefficient.", "The values without an axis are for grains of all orientations side by side.", "While one sign of carrier conducts, the coefficient depends on how the relaxation time changes with energy, and not on its length. The second set of values has scattering in proportion to the density of states, which in doped crystals missed measurements by more, nearly always falling short, and sometimes had the wrong sign.", "Doping only moves the Fermi level in the static crystal's bands, which is crude at 10²¹ per cm³. Phonon drag and polarons are left out, and whether the crystal can be so doped or so heated isn't calculated.", "The remaining notes are on the crystal's structure and ground state.", "The gap in r²SCAN+rVV10 is typically 20 to 30% too narrow, by our tests."], "values": {"net_doping_per_cm3": [1e+18, 1e+19, 1e+20, 1e+21], "seebeck_coefficient_microvolt_per_K": {"300 K": [-527, -329, -141, -46], "600 K": [-615, -417, -226, -80], "900 K": [-670, -472, -277, -104]}, "seebeck_coefficient_with_scattering_by_density_of_states_microvolt_per_K": {"300 K": [-500, -302, -110, -36], "600 K": [-570, -372, -180, -61], "900 K": [-622, -424, -231, -79]}, "seebeck_coefficient_by_axis_microvolt_per_K": {"a": {"300 K": [-528, -330, -143, -46], "600 K": [-617, -419, -228, -82], "900 K": [-673, -475, -281, -110]}, "b": {"300 K": [-550, -352, -159, -43], "600 K": [-631, -433, -238, -71], "900 K": [-674, -476, -279, -88]}, "c": {"300 K": [-514, -317, -127, -49], "600 K": [-598, -400, -210, -80], "900 K": [-656, -458, -265, -100]}}, "conductivity_over_relaxation_time_1e18_per_ohm_m_s": {"300 K": [0.029, 0.29, 3.0, 30], "600 K": [0.029, 0.29, 2.9, 30], "900 K": [0.029, 0.29, 2.9, 29]}, "conductivity_over_relaxation_time_by_axis_1e18_per_ohm_m_s": {"a": {"300 K": [0.054, 0.54, 5.5, 57], "600 K": [0.055, 0.55, 5.5, 57], "900 K": [0.055, 0.55, 5.5, 57]}, "b": {"300 K": [0.011, 0.12, 1.3, 16], "600 K": [0.013, 0.13, 1.4, 15], "900 K": [0.014, 0.14, 1.4, 14]}, "c": {"300 K": [0.023, 0.23, 2.1, 17], "600 K": [0.02, 0.2, 1.9, 17], "900 K": [0.019, 0.19, 1.8, 17]}}, "fermi_level_above_the_conduction_band_bottom_eV": {"300 K": [-0.1, -0.04, 0.04, 0.27], "600 K": [-0.25, -0.12, 0.01, 0.26], "900 K": [-0.41, -0.23, -0.04, 0.25]}, "conductivity_mass_in_electron_masses": {"300 K": [0.96, 0.96, 0.95, 0.94], "600 K": [0.96, 0.96, 0.96, 0.94], "900 K": [0.96, 0.96, 0.96, 0.96]}, "seebeck_mass_in_electron_masses": {"300 K": [1.3, 1.3, 1.2, 1.5], "600 K": [1.3, 1.3, 1.3, 1.4], "900 K": [1.3, 1.3, 1.3, 1.3]}, "highest_power_factor_over_relaxation_time_1e10_W_per_m_K2_s": {"300 K": 6.6, "600 K": 21, "900 K": 35}, "doping_at_that_power_factor_per_cm3": {"300 K": 8e+20, "600 K": 6e+20, "900 K": 6e+20}, "seebeck_coefficient_at_that_power_factor_microvolt_per_K": {"300 K": -53, "600 K": -106, "900 K": -140}, "with_a_coefficient_of_at_least_100_microvolt_per_K": {"highest_power_factor_over_relaxation_time_1e10_W_per_m_K2_s": {"300 K": 6.0}, "doping_at_that_power_factor_per_cm3": {"300 K": 9e+19}, "seebeck_coefficient_at_that_power_factor_microvolt_per_K": {"300 K": -147}}, "gap_of_these_bands_eV": 2.4}, "structure": {"cell": {"a": 4.231, "b": 13.939, "c": 10.941}, "sites": [["Ba", "4c", 0, 0.2414, 0.25], ["La", "4a", 0, 0, 0], ["Au", "4c", 0, 0.5334, 0.25], ["Se", "4c", 0, 0.9139, 0.25], ["S", "8f", 0, 0.3636, 0.5637]], "relaxed_in": "r²SCAN+rVV10", "starting_structure": "a calculated one from the Open Quantum Materials Database"}, "ground_state": {"method": "r²SCAN+rVV10", "program": "dft", "energy_above_hull_meV_per_atom": 44, "magnetic_order": "none"}, "notes_on_the_results": {"notes": ["The bands are r²SCAN's, corrected by a fit to HSE06's own levels at 36 k-points. Near the edges the fit misses a point that is left out of it by about 7 meV, on average.", "The bands have a gap of 2.40 eV, against a gap of 1.97 eV in r²SCAN with spin–orbit coupling. HSE06 places f bands only roughly, so these results would be unreliable if the narrow f bands of La lay near a band edge, which this calculation doesn't tell.", "Within 0.3 eV of their bottom, the conduction bands have minima at the zone-boundary point k = (0, 1, 0) (one valley), at Γ (one valley, 0.16 eV higher) and at Γ (one valley, 0.24 eV higher). Here k is in the reciprocal axes of the conventional cell. Valleys with a barrier of under 15 meV between them count as one. Where two bands cross, the interpolation can make the crossing look like a valley.", "The sums count the calculated bands' states within 1.2 eV of the band edges, with BoltzTraP2's limit on the Fermi function's argument (fd._FD_XMAX) set to 60. For the second set, our script finds the mean squared velocity at each energy in bins of 0.005 meV, on up to eight randomly shifted k-meshes.", "BoltzTraP2 interpolated the bands from 373 k-points that symmetry leaves distinct, and misses further points near the edges by about 1 meV. The crystal's lattice planes lie up to 10.9 Å apart, so each k-point near a band edge was put on a line of 12 across the zone, at right angles to those planes. As a check, the sums were repeated with lines of half as many, and with a Fourier series that is smoother from one line to the next, each time with other random shifts. That changes the given tables of Seebeck coefficients and conductivities by 3% or less, with a coefficient's size taken as at least 86 μV/K and at most 500.", "The highest power factor is sought among the dopings of 10¹⁷ to 10²¹ per cm³ that give the coefficient the carriers' own sign, and leave the Fermi level within 0.5 eV of the gap. At 300 K its coefficient is under 100 μV/K in size, so the carriers' own conduction of heat would leave a poor thermoelectric."]}, "run_times": {"this_property": ["r²SCAN single point, 2 runs (12 atoms): 14 s (48 k-points) and 22 s (144 k-points) on 4 vCPUs (AMD EPYC).", "r²SCAN single point with band energies (12 atoms, 48 k-points, bands at 52 k-points): 9 s on 16 vCPUs (AMD EPYC).", "r²SCAN single point with band energies, 2 runs (12 atoms, 48 k-points, bands at 8 k-points): 10 to 19 s each on 4 vCPUs (AMD EPYC).", "r²SCAN+SOC single point with band energies, 6 runs (12 atoms, 48 k-points): from 12 s (bands at 5 k-points) to 1.8 min (bands at 81 k-points) on 16 vCPUs (Intel Xeon), summing to 4.4 min.", "Gaussian-process model of a hybrid's correction to the bands, 3 runs: 1 to 5 s each on 4 vCPUs, summing to 7 s.", "HSE06+SOC single point with band energies, 2 runs (12 atoms, 12 k-points, light settings): 2.0 min (bands at 18 k-points) and 2.9 min (bands at 12 k-points) on 16 vCPUs (Intel Xeon).", "r²SCAN+SOC single point with band energies, 2 runs (12 atoms, 48 k-points): 65 s (bands at 101 k-points) and 1.9 min (bands at 102 k-points) on 16 vCPUs (Intel Xeon).", "BoltzTraP2, band interpolation and Boltzmann transport, 3 runs (12 atoms, 12 bands): from 12 s (373 irreducible k-points) to 16 s (272 irreducible k-points) on 4 vCPUs (AMD EPYC), summing to 41 s.", "BoltzTraP2, band interpolation and search for valleys (12 atoms, 12 bands, 176 irreducible k-points): 3 s on 4 vCPUs (AMD EPYC).", "Together these used 3.4 vCPU-hours."]}}